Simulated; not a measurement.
{"formula": "ErHP4O12", "space_group": "P2_1/c", "property": "effective masses", "method": {"name": "r²SCAN without spin–orbit coupling or phonons, as the bare bands' conductivity masses, averaged over each edge's carriers at 300 K", "program": "Our DFT code and BoltzTraP2 26.3.1"}, "notes": ["A carrier's mass is the harmonic mean over directions.", "The distance to the next band is the least at one k-point, among the states within 0.1 eV of the edge.", "A density-of-states mass gives the effective density of states at 300 K, and can lie under the conductivity mass where a band isn't parabolic.", "Real 4f levels, which are left out, can lie within the gap, and then take the place of a band edge.", "Values are capped at 50 mₑ. A heavier mass is only rough, and the interpolation's noise can make it far too light.", "Coordinates of k are in the reciprocal axes of the conventional cell.", "The remaining notes are on the crystal's structure and ground state.", "Er is calculated as trivalent, with its 4f electrons held in the core, so their moment and levels are left out. Its PAW file is pslibrary's, regenerated with an added f projector that was set by agreement with VASP.", "The gap in r²SCAN is usually too narrow, but the 4f levels that are left out, above all Pr's and Tb's, can really lie inside a wide gap, and make the real one narrower still."], "caution": "Some of these results are doubtful; see the notes after them.", "values": {"electron_mass_mₑ": 0.55, "electron_masses_by_direction_mₑ": {"at 8° from c": 0.57, "across that direction": 0.54}, "electron_density_of_states_mass_mₑ": 0.54, "effective_density_of_conduction_states_at_300_K_per_cm3": 1e+19, "conduction_bottom_at": "Γ", "distance_to_the_next_conduction_band_eV": 0.83, "hole_mass_mₑ": 48, "hole_masses_by_direction_mₑ": {"at 4° from c": 30, "along b": 48, "at 4° from the normal to the bc plane": "over 50"}, "hole_density_of_states_mass_mₑ": 20, "effective_density_of_valence_states_at_300_K_per_cm3": 2.3e+21, "valence_top_at": "near k = (0.47, 0.41, 0.01)", "distance_to_the_next_valence_band_eV": 0.0}, "structure": {"cell": {"a": 13.615, "b": 7.111, "c": 9.575, "beta": 101.13}, "sites": [["Er", "4e", 0.2304, 0.0558, 0.0603], ["H", "4e", 0.2896, 0.6375, 0.9432], ["P", "4e", 0.0954, 0.1052, 0.7133], ["P", "4e", 0.1127, 0.7146, 0.794], ["P", "4e", 0.3981, 0.1528, 0.8103], ["P", "4e", 0.4009, 0.6782, 0.1248], ["O", "4e", 0.0141, 0.6786, 0.856], ["O", "4e", 0.0829, 0.6166, 0.1855], ["O", "4e", 0.1163, 0.1405, 0.8696], ["O", "4e", 0.1357, 0.5505, 0.7093], ["O", "4e", 0.1648, 0.1753, 0.6237], ["O", "4e", 0.1914, 0.7254, 0.4183], ["O", "4e", 0.3336, 0.6838, 0.6729], ["O", "4e", 0.336, 0.0806, 0.9093], ["O", "4e", 0.3584, 0.208, 0.1992], ["O", "4e", 0.3545, 0.5745, 0.9863], ["O", "4e", 0.4433, 0.5245, 0.2381], ["O", "4e", 0.4998, 0.2305, 0.9066]], "relaxed_in": "r²SCAN", "starting_structure": "a calculated one from the Materials Project"}, "ground_state": {"method": "r²SCAN", "program": "our DFT code", "energy_above_hull_meV_per_atom": 0, "magnetic_order_without_4f_moments": "none"}, "notes_on_the_results": {"notes": ["Holes, whose edge lies at a point near k = (0.47, 0.41, 0.01): 30.5 mₑ at 4° from c, 47.9 along b and 110 at 4° from the normal to the bc plane, with a harmonic mean of 47.5. Their density-of-states mass, with all bands and valleys, is 20.2 mₑ. At the edge's own wavevector, the next band lies 0.02 eV lower. Among the states within 0.1 eV of the edge, that vertical distance falls to zero.", "A check of the slopes at some points suggests that the interpolation makes the holes about 11% too heavy."], "on_the_method": {"known_error": "We have no test on bands as narrow as its holes', whose masses depend strongly on the functional, and whose real carriers often hop as small polarons."}}, "run_times": {"this_property": ["Our DFT code, r²SCAN single point with band energies, 6 runs (72 atoms, 12 k-points): from 6 s (bands at 1 k-point) to 4.7 min (bands at 320 k-points) on 16 vCPUs, summing to 11 min.", "BoltzTraP2, band interpolation and Boltzmann transport (72 atoms, 13 bands, 252 irreducible k-points): 4 s on 4 vCPUs (Intel Xeon).", "Together these used 2.8 vCPU-hours."]}}